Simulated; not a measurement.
{"formula": "ScFeB2", "space_group": "Pnma", "property": "plasma frequency and Fermi velocity", "method": {"name": "r²SCAN", "program": "The DFT code and BoltzTraP2 26.3.1", "known_error": "In our tests on 28 metals, its plasma frequencies missed the measured ones by 13% in the median and were mostly too high, most of all in the magnets Fe and FeSn, at 1.7 and 2.6 times the measured."}, "notes": ["BoltzTraP2 interpolated the bands from 546 irreducible k-points. The sums over the Fermi surface are at 300 K, without spin–orbit coupling. The plasma frequency is Drude's, unscreened. All electrons are taken to have one mean free path λ, which isn't calculated. Correlations that make electrons heavier are left out.", "These are the figures of the magnetic order that is given, and can change much with that order.", "The remaining notes are on the crystal's structure and ground state.", "r²SCAN puts the magnetic metals Cr, Fe and Co too low in energy beside many of their compounds, so one that has been made can seem unstable, most of all where that element is among its competing phases.", "r²SCAN can give a metal moments that are too large, or that the real one lacks, and can choose the wrong order."], "caution": "Some of these results are doubtful; see the notes after them.", "structure": {"cell": {"a": 5.519, "b": 5.003, "c": 5.898}, "sites": [["Sc", "4c", 0.0068, 0.25, 0.1622], ["Fe", "4c", 0.1803, 0.25, 0.6815], ["B", "8d", 0.1371, 0.5785, 0.4608]], "relaxed_in": "r²SCAN", "starting_structure": "a calculated one from the Alexandria database"}, "values": {"plasma_frequency_eV": 1.36, "rms_fermi_velocity_1e5_m_per_s": 2.02, "resistivity_times_mean_free_path_1e-16_ohm_m2": 62.2, "lowest_plasma_frequency_eV": 1.23, "highest_plasma_frequency_eV": 1.45, "resistivity_times_mean_free_path_along_best_axis_1e-16_ohm_m2": 58.7, "resistivity_times_mean_free_path_along_worst_axis_1e-16_ohm_m2": 67.7, "spin_polarisation_of_current_percent": 20}, "ground_state": {"method": "r²SCAN", "program": "dft", "energy_above_hull_meV_per_atom": 89, "magnetic_order": "ferromagnetic"}, "notes_on_the_results": {"notes": ["The plasma frequency is 1.45 eV along a, 1.39 along b and 1.23 along c, with a root mean square of 1.36.", "The resistivity times λ is 58.7 × 10⁻¹⁶ Ω m² along a, 61.0 along b and 67.7 along c, with a harmonic mean of 62.2.", "The mean plasma frequency is 1.05 eV for the majority spin and 0.86 eV for the minority spin, which add in squares. In these sums the two spins have 0.05 and 0.12 states per eV and atom, with root-mean-square velocities of 2.80 and 1.54 × 10⁵ m/s. With one relaxation time, the current's spin polarisation is 20%, in favour of the majority spin.", "In this method it has few carriers, whose number rests on a slight overlap of the bands, so these figures are only rough."]}, "run_times": {"this_property": ["r²SCAN single point with band energies, 5 runs (16 atoms, 504 k-points, spin-polarised): from 22 s (bands at 546 k-points) to 61 s (bands at 220 k-points) on 16 vCPUs, summing to 2.7 min.", "BoltzTraP2, band interpolation and Boltzmann transport, 3 runs (16 atoms, 13 bands): from 4 s (220 irreducible k-points) to 5 s (546 irreducible k-points) on 4 vCPUs (AMD EPYC), summing to 14 s.", "Together these used 44 vCPU-minutes."]}}